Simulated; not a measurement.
{"formula": "Sr3UO6", "space_group": "P2_1/c", "property": "Bader charges", "method": {"name": "r²SCAN, with Bader's analysis of the density", "program": "our DFT code", "known_error": "In our tests on over 100 crystals, our DFT code's and VASP's mean charges of an element differed by 0.01 e in the median, and by about 0.3 e at most, in perchlorates, where our DFT code's match a calculation with all the electrons."}, "notes": ["A Bader charge is not an oxidation state: in a salt it's usually smaller, and in an alloy it also counts how the atoms share the space.", "Our own script averages the atoms' charges, and gives any maximum of the density on a bond between two like atoms of a non-metal or metalloid to those atoms.", "The values leave out spin–orbit coupling.", "The remaining notes are on the crystal's structure and ground state.", "A real form can lie above another if it is made at high pressure or temperature. DFT can also misrank two forms, as r²SCAN puts rutile above anatase, and hcp Co above bcc.", "Where empty 5f levels set the gap, that in r²SCAN can be far narrower than a hybrid functional's, and we haven't tested it against measurement.", "With spin–orbit coupling a gap in r²SCAN is usually too narrow, so it needn't be nearer the real one than the gap without."], "caution": "The crystal's structure or ground state is in some doubt; see the notes after the results.", "values": {"mean_charges_e": {"Sr": 1.61, "U": 2.93, "O": -1.3}, "mean_basin_volumes_Å3": {"Sr": 17.1, "U": 14.1, "O": 16.0}}, "structure": {"cell": {"a": 6.007, "b": 6.24, "c": 10.473, "beta": 124.58}, "sites": [["Sr", "2a", 0, 0, 0], ["Sr", "4e", 0.2284, 0.0508, 0.7437], ["U", "2d", 0.5, 0, 0.5], ["O", "4e", 0.1675, 0.1767, 0.4491], ["O", "4e", 0.2499, 0.7265, 0.4239], ["O", "4e", 0.3935, 0.0613, 0.275]], "relaxed_in": "r²SCAN", "starting_structure": "a calculated one from the Materials Project"}, "ground_state": {"method": "r²SCAN", "program": "our DFT code", "energy_above_hull_meV_per_atom": 6, "magnetic_order": "none"}, "notes_on_the_results": {"notes": ["The remaining notes are on the crystal's structure and ground state.", "The crystal's relaxation began in space group P2_1 with 20 atoms in the primitive cell, and ended within 0.03 Å of the higher symmetry of space group P2_1/c.", "The crystal lies 6 meV per atom above another structure of this formula, one built by analogy with a form of Ca₃UO₆, in space group R-3."]}, "run_times": {"this_property": ["Our DFT code, r²SCAN single point with Bader charges (20 atoms, 120 k-points): 15 s on 16 vCPUs (AMD EPYC)."]}}